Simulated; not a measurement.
{"formula": "ScInSnF6", "space_group": "P3m1", "property": "one free layer's structure and bands, and the energy to peel it off the crystal", "method": {"name": "r²SCAN+rVV10", "program": "dft", "known_error": "In our tests its exfoliation energies lay within the wide scatter of measurements for three crystals and 35% under the one measurement for a fourth, the gaps of 11 monolayers were on average a fifth narrower than tunnelling spectra give on a substrate (which itself narrows them), and the ionisation energies of three dichalcogenides were within 0.15 eV of the usual values on a substrate, so that with the narrow gaps their affinities came out 0.4 to 0.6 eV too large, while wide-gap BN's ionisation energy was 1.5 eV too small."}, "notes": ["A layer's two faces differ, and the crystal's layers all point one way, so the free layer's energy includes that of the field across it, which the crystal lacks.", "The layer is polar, so its ionisation energies and affinities are for its lower face and then its upper one, by the heights in its structure.", "The layer's values leave out spin–orbit coupling.", "The layer was relaxed with about 14 Å of vacuum between its images, keeping its symmetry, and wasn't tested for distortions or unstable vibrations. Its cell is converged to about 0.3% by its stress, with any steps made between relaxations in fixed cells.", "The space group and the ground state are the bulk crystal's, as are the sizes of the errors in the later notes, though their warnings about the method hold for the layer too.", "The remaining notes are on the crystal's structure and ground state.", "The gap of a halide in r²SCAN+rVV10 is typically 25 to 35% too narrow, by our tests.", "With spin–orbit coupling a gap in r²SCAN+rVV10 is usually too narrow, so it needn't be nearer the real one than the gap without."], "caution": "Some of these results are doubtful; see the notes after them.", "structure": {"free_layer": {"layer_group_in_its_standard_setting": "p3m1", "cell": {"a": 5.944, "b": 5.944, "gamma": 120.0}, "columns": ["element", "x", "y", "height_Å"], "atoms": [["Sc", 0.0, 0.0, 0.812], ["In", 0.6667, 0.3333, -1.811], ["Sn", 0.3333, 0.6667, 0.524], ["F", 0.3222, 0.1611, -0.319], ["F", 0.8389, 0.1611, -0.319], ["F", 0.8389, 0.6778, -0.319], ["F", 0.1726, 0.3452, 1.811], ["F", 0.1726, 0.8274, 1.811], ["F", 0.6548, 0.8274, 1.811]], "relaxed_in": "r²SCAN+rVV10"}, "bulk_crystal": {"cell": {"a": 5.982, "c": 4.807}, "sites": [["Sc", "1a", 0, 0, 0], ["In", "1b", "1/3", "2/3", 0.4443], ["Sn", "1c", "2/3", "1/3", 0.9313], ["F", "3d", 0.1602, 0.8398, 0.7777], ["F", "3d", 0.8257, 0.1743, 0.2154]], "relaxed_in": "r²SCAN+rVV10", "starting_structure": "a calculated one from the Alexandria database"}}, "values": {"exfoliation_energy_meV_per_Å2": 17.2, "exfoliation_energy_meV_per_atom": 59, "exfoliation_energy_without_relaxing_the_layer_meV_per_Å2": 22.9, "layer_band_gap_eV": 4.3, "layer_gap_is_direct": null, "layer_least_direct_gap_eV": 4.35, "layer_least_direct_gap_at": "M", "layer_ionisation_energy_eV": [6.3, 7.4], "layer_electron_affinity_eV": [2.0, 3.11], "layer_step_in_vacuum_level_eV": 1.11, "layer_magnetic_order": "none", "layer_thickness_between_outermost_nuclei_Å": 3.62, "layer_strain_when_freed_percent": -0.6, "layer_spacing_in_the_crystal_Å": 4.81, "shortest_contact_between_layers_Å": 3.19}, "ground_state": {"method": "r²SCAN+rVV10", "program": "dft", "energy_above_hull_meV_per_atom": 104, "magnetic_order": "none"}, "notes_on_the_results": {"notes": ["The layer's gap comes out indirect, with its valence top at Γ and its conduction bottom at M, but by under 0.1 eV, too little for the method to settle.", "The layer's gap in HSE06 isn't given, since that is set up only for a layer with a gap of its own whose two faces' vacuum levels differ by under 0.5 eV.", "In the DFT code's r²SCAN+rVV10, with no dipole correction, the layer's gap is 4.24 eV with spin–orbit coupling and 4.26 eV without. Without the dipole correction, the field of the layer's images can move both these results, so neither can be set against the 4.30 eV that it has with that correction.", "The gap with spin–orbit coupling isn't given as a value, since its run lacks a dipole correction.", "The shortest contact between the crystal's layers is In–F, which may be partly a chemical bond, unlike those in the van der Waals crystals of our tests.", "The remaining notes are on the crystal's structure and ground state.", "The crystal's relaxation began in space group P3 with 9 atoms in the primitive cell, and ended within 0.03 Å of the higher symmetry of space group P3m1."]}, "run_times": {"this_property": ["r²SCAN+rVV10 single point, 10 runs (9 atoms): from 8 s to 18 s (both of those: 96 k-points) on 4 vCPUs (AMD EPYC), summing to 2.1 min.", "r²SCAN+rVV10 relaxation in a fixed cell, 3 runs (9 atoms, 16 k-points, cell with vacuum): from 17 s to 19 s (both of those: 6 steps) on 4 vCPUs (AMD EPYC), summing to 55 s.", "r²SCAN+rVV10 single point with band energies, 2 runs (9 atoms, 16 k-points, bands at 33 k-points, cell with vacuum): 11 to 12 s each on 16 vCPUs (AMD EPYC).", "r²SCAN+rVV10 single point with band energies, 2 runs (9 atoms, 16 k-points, bands at 20 k-points, cell with vacuum): 19 to 24 s each on 4 vCPUs (AMD EPYC).", "r²SCAN+rVV10+SOC single point with band energies (9 atoms, 36 k-points, bands at 10 k-points, cell with vacuum): 13 s on 16 vCPUs (AMD EPYC).", "Together these used 25 vCPU-minutes."]}}